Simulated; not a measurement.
{"formula": "Li3TiV2O6", "space_group": "P-1", "property": "band gap", "method": {"name": "HSE06, without phonons or spin–orbit coupling", "program": "dft", "known_error": "In our tests on seven magnetic oxides of Ti or V, HSE06's gap was 0.9 to 2.2 eV wider than the measured one."}, "notes": ["Whether the gap is direct is judged in the zone of the magnetic cell, which is twice as large as the crystal's primitive cell and folds its bands.", "HSE06 can hold up moments and open a false gap in a compound that is really a metal, as many with one d electron or a mixed valence are.", "The remaining notes are on the crystal's structure and ground state.", "The crystal's structure is within 0.1 Å of space group C2/m.", "r²SCAN+U can choose the wrong magnetic order, or give one to a crystal that really has none.", "With a U, an order of the d orbitals can distort a crystal far more than it really does."], "caution": "The crystal's structure or ground state is in some doubt; see the notes after the results.", "values": {"band_gap_eV": 0.94, "gap_type": "indirect", "least_direct_gap_eV": 1.04, "sizes_of_the_largest_moments_within_atomic_spheres_μB": {"V": 1.75}}, "structure": {"cell": {"a": 2.943, "b": 5.972, "c": 6.548, "alpha": 75.39, "beta": 77.04, "gamma": 89.36}, "sites": [["Li", "1a", 0, 0, 0], ["Li", "2i", 0.3283, 0.6672, 0.3393], ["Ti", "1c", 0, 0.5, 0], ["V", "2i", 0.3409, 0.1552, 0.344], ["O", "2i", 0.1451, 0.5889, 0.6838], ["O", "2i", 0.1638, 0.0813, 0.6691], ["O", "2i", 0.4986, 0.2729, 0.0055]], "relaxed_in": "r²SCAN+U (U = 1.4 eV on Ti and 1 eV on V)", "starting_structure": "a calculated one from the Materials Project"}, "ground_state": {"method": "r²SCAN+U", "program": "dft", "energy_above_hull_meV_per_atom": 11, "band_gap_eV": 0.32, "magnetic_order": "antiferromagnetic"}, "notes_on_the_results": {"notes": ["The remaining notes are on the crystal's structure and ground state.", "The crystal's relaxation began in space group Cm with 12 atoms in the primitive cell, and didn't keep that symmetry.", "Against the structure on which the magnetic orders were first compared, the lowest one's relaxation strains the crystal by up to 2.9% and shifts atoms by up to 0.11 Å."]}, "run_times": {"this_property": ["HSE06 single point with band energies, 2 runs (24 atoms, 36 k-points, bands at 6 k-points, spin-polarised): 2.0 to 2.4 min each on 16 vCPUs (Intel Xeon).", "PBEsol+U single point, 2 runs (24 atoms, 18 k-points, spin-polarised): 12 to 17 s each on 4 vCPUs (Intel Xeon).", "PBEsol+U search for the lowest filling of the orbitals (24 atoms, 18 k-points, spin-polarised, light settings): 59 s on 4 vCPUs (Intel Xeon).", "Together these used 76 vCPU-minutes."]}}